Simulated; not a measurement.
{"formula": "Ti3Pd7", "space_group": "C2/m", "property": "magnetic ground state among collinear orders", "method": {"name": "r²SCAN", "program": "dft", "known_error": "On metals with no moment on V to Ni or in an f shell in our tests, it told rightly whether a magnet has a net moment or is an antiferromagnet in 4 of 7, gave moments to 7 of 18 that have no magnetic order, and made weak magnets' moments several times too large. Its competing phases and elements may have used any of our builds. Put on one zero, their energies agreed within 0.13 meV per atom in nine of ten, but about one magnetic run in fifty ended in another state."}, "notes": ["The moments are spins alone, and a site's is that within a sphere whose radius is about 0.4 of its atom's shortest bond.", "A label such as Ti1 counts that element's sites, in the structure's order."], "caution": "Some of these results are doubtful; see the notes after them.", "structure": {"cell": {"a": 14.153, "b": 3.911, "c": 5.516, "beta": 102.21}, "sites": [["Ti", "2a", 0, 0, 0], ["Ti", "4i", 0.1942, 0, 0.6209], ["Pd", "2c", 0, 0, 0.5], ["Pd", "4i", 0.201, 0, 0.1176], ["Pd", "4i", 0.3958, 0, 0.6875], ["Pd", "4i", 0.4038, 0, 0.1924]], "relaxed_in": "r²SCAN", "starting_structure": "a calculated one from the Alexandria database"}, "values": {"magnetic_order": "antiferromagnetic", "kind_of_order_is_decided_in_this_method": false, "net_moment_μB_per_formula_unit": 0.0, "site_moments_μB": {"Ti1": [0.06, -0.06], "Ti2": [0.34, -0.34]}, "list_of_orders": [{"order": "the ground state's order (spins opposed in all of the Ti2–Ti2 pairs at 4.58 Å and all at 5.37 Å)", "energy_meV_per_magnetic_atom": -1.2}, {"order": "spins opposed in all of the Ti2–Ti2 pairs at 4.58 Å and none at 5.37 Å", "energy_meV_per_magnetic_atom": -0.8}, {"order": "spins opposed in none of the Ti2–Ti2 pairs at 4.58 Å and all at 5.37 Å", "energy_meV_per_magnetic_atom": 0.0}, {"order": "parallel spins", "energy_meV_per_magnetic_atom": 0}]}, "ground_state": {"method": "r²SCAN", "program": "dft", "energy_above_hull_meV_per_atom": 27}, "notes_on_the_results": {"notes": ["By their coarse meshes of k-points, the list's energies can be several meV off.", "The magnetic order is undecided, since the lowest states are too close to rank with confidence. One of them has a net moment of 0.8 μB per formula unit, and the values are for another. Spins are parallel out to 3.91 Å, and opposed in all of the Ti2–Ti2 pairs at 4.58 Å and in all at 5.38 Å. DFT often gives a metal weak moments that the real one lacks, so this one's may not be real.", "This is the lowest state found from 14 collinear starts. The list's distances and energies, per magnetic atom, are from rougher runs with fewer k-points, on the structure relaxed from parallel spins. With the two compared states relaxed and with the full k-points, this state lies 0.3 meV per magnetic atom below parallel spins. The list leaves out the state without moments, which lies at +11.5. The atoms that count as magnetic here are 2/3 of the Ti."]}}